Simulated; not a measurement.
{"formula": "Na3Tm2BiSe6", "space_group": "C2/m", "property": "relaxed structure and formation energy", "method": {"name": "r²SCAN+rVV10", "program": "Our DFT code, and our DFT code for spin–orbit coupling"}, "notes": ["A learned potential took the relaxation's first steps, and DFT finished it. No distortion of lower symmetry was looked for, except any that an order of spins or orbitals brings, so the crystal may be unstable against one.", "The values with spin–orbit coupling rest on a further run, with no atom moved. All the others leave it out. In our tests on four compounds of Pb, formation energies lay 0.12 eV per atom below measured enthalpies on average without the coupling, and 0.03 below with it.", "The hull is built from a list of measured and predicted phases of these elements, in the same method. Most of those were relaxed by a learned potential and then loosely by DFT, which in a few left the potential's cell as it was.", "A label such as Na1 counts that element's sites, in the structure's order.", "Our list of phases has no other structure of this formula, so none was compared.", "Tm is calculated as trivalent, with its 4f electrons held in the core, so their moment and levels are left out. Its PAW file is pslibrary's, regenerated with an added f projector that was set by agreement with VASP.", "Without spin–orbit coupling, the gap in r²SCAN+rVV10 of a compound of Pb, Bi or Po can be far wider than the real one, as it is in PbTe and Bi₂Te₃.", "With spin–orbit coupling a gap in r²SCAN+rVV10 is usually too narrow, so it needn't be nearer the real one than the gap without."], "structure": {"cell": {"a": 7.105, "b": 12.305, "c": 7.274, "beta": 109.03}, "sites": [["Na", "2a", 0, 0, 0], ["Na", "4g", 0, 0.3381, 0], ["Tm", "4h", 0, 0.1673, 0.5], ["Bi", "2d", 0, 0.5, 0.5], ["Se", "4i", 0.2338, 0, 0.7324], ["Se", "8j", 0.2498, 0.3283, 0.7333]], "relaxed_in": "r²SCAN+rVV10", "before_relaxation": {"source": "a calculated one from the Alexandria database", "space_group": "C2/m", "cell": {"a": 7.188, "b": 12.454, "c": 7.422, "beta": 108.88}, "sites": [["Na", "2a", 0, 0, 0], ["Na", "4g", 0, 0.3381, 0], ["Tm", "4h", 0, 0.1674, 0.5], ["Bi", "2d", 0, 0.5, 0.5], ["Se", "4i", 0.2327, 0, 0.7291], ["Se", "8j", 0.2486, 0.3283, 0.7298]]}}, "values": {"formation_energy_eV_per_atom": -1.605, "energy_above_hull_meV_per_atom": 4, "band_gap_eV": 2.87, "gap_is_direct": false, "least_direct_gap_eV": 3.2, "density_g_per_cm3": 6.02, "volume_Å3_per_atom": 25.05, "magnetic_order_without_4f_moments": "none", "formation_energy_with_spin_orbit_eV_per_atom": -1.577, "band_gap_with_spin_orbit_eV": 2.3, "least_direct_gap_with_spin_orbit_eV": 2.32, "dimensions_of_bonding": 3, "is_polar": false, "nearest_neighbours_Å": {"Tm–Se": 2.83, "Bi–Se": 2.92, "Na–Se": 2.94}, "neighbours": {"Na1": "6 Se (2 at 2.94 and 4 at 3.02 Å) [NaSe₆ octahedron, angles 85 to 95°]", "Na2": "6 Se (2 at 2.98, 2 at 2.99 and 2 at 3.03 Å) [NaSe₆ octahedron, angles 85 to 96°]", "Tm": "6 Se at 2.83 Å [TmSe₆ octahedron]", "Bi": "6 Se at 2.92 Å [BiSe₆ octahedron]", "Se1": "2 Tm at 2.83 Å, 1 Bi at 2.92 Å and 3 Na (1 at 2.94 and 2 at 2.99 Å)", "Se2": "2 Tm at 2.83 Å, 1 Bi at 2.92 Å and 3 Na (1 at 2.98, 1 at 3.02 and 1 at 3.03 Å)"}, "shortest_distances_of_other_pairs_Å": {"Na–Na": 3.98}, "lowest_mixture_of_other_formulas": [{"formula": "NaTmSe2", "space_group": "R-3m", "share_of_atoms": 0.667, "formation_energy_eV_per_atom": -1.984, "structure_is_by_analogy": true}, {"formula": "NaBiSe2", "space_group": "R-3m", "share_of_atoms": 0.333, "formation_energy_eV_per_atom": -0.859, "structure_is_from": "the Materials Project"}], "energy_above_that_mixture_meV_per_atom": 4}, "notes_on_the_results": {"notes": ["Through its 6 Se, each Na shares edges with 6 Na, 4 Tm and 2 Bi, and corners with 4 Tm and 2 Bi. Through its 6 Se, Tm shares edges with 6 Na, 3 Tm and 3 Bi, and corners with 6 Na. Through its 6 Se, Bi shares edges with 6 Na and 6 Tm, and corners with 6 Na.", "The formation energy is relative to bcc Na, hcp Tm (with weak ferromagnetic 5d moments in r²SCAN+rVV10; another order or stacking of that metal may lie slightly lower), rhombohedral Bi and trigonal Se.", "Formation energies here have false steps from one lanthanide to the next. The energy above the hull mostly cancels these steps. These calculations overstate the lanthanides' contraction. In our r²SCAN tests against measured cells, insulators' volumes were typically 2% too large with Pr or Nd and 1 to 2% too small with Dy to Tm, against 0.5% too large with Y, La or Lu. Tm's empty 4f level may really lie below the conduction band, and narrow the gap.", "No moments survive from a start with parallel spins.", "The band gap is indirect, from a point near k = (0.19, 0.28, 0.1) to the zone-boundary point k = (0, 1, 0). The least direct gap lies at a point near k = (0.21, 0, 0.18). Here k is in the reciprocal axes of the conventional cell.", "The earlier builds can't add it with PAW files that hold 4f electrons in the core. The two runs' gaps are 2.28 eV with the coupling and 2.85 eV without it, and the gap that is given adds that change to the ground state's own."], "on_the_method": {"known_error": "On compounds with a large volume per atom in our tests, it missed measured formation enthalpies by 0.06 eV per atom and volumes by 1.7% on average. Its competing phases and elements may have used any of our builds. Put on one zero, their energies agreed within 0.13 meV per atom in nine of ten, but about one magnetic run in fifty ended in another state."}}, "run_times": {"relaxation_and_ground_state": ["The learned potential PET-OMat, first guess at the structure, which DFT may not use (12 atoms): 9 s on 4 vCPUs (Intel Xeon).", "Our DFT code, r²SCAN+rVV10 single point (12 atoms, 40 k-points, spin-polarised): 32 s on 4 vCPUs (Intel Xeon).", "Our DFT code, r²SCAN+rVV10 single point (12 atoms, 135 k-points): 14 s on 16 vCPUs (Intel Xeon).", "Our DFT code, r²SCAN+rVV10 relaxation (12 atoms, 40 k-points, 5 steps): 10 s on 16 vCPUs (Intel Xeon).", "Our DFT code, r²SCAN+rVV10 single point with band energies, 2 runs (12 atoms, 32 k-points): 13 s (bands at 80 k-points) and 18 s (bands at 68 k-points) on 16 vCPUs (Intel Xeon).", "Our DFT code, r²SCAN+rVV10 single point with band energies (12 atoms, 32 k-points, bands at 17 k-points): 24 s on 4 vCPUs (Intel Xeon).", "Our DFT code, r²SCAN+rVV10 single point with band energies (12 atoms, 3×3×3 k-mesh, bands at 13 k-points): 22 s on 4 vCPUs (Intel Xeon).", "Our DFT code, r²SCAN+rVV10+SOC single point with band energies (12 atoms, 3×3×3 k-mesh, bands at 13 k-points, with a search for the band edges over many further k-points): 3.5 min on 4 vCPUs (Intel Xeon).", "Together these used 34 vCPU-minutes."]}}